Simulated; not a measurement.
{"formula": "Y4ScIr5", "space_group": "P4/mmm", "property": "Mössbauer parameters", "of": {"nucleus": "193Ir"}, "method": {"name": "r²SCAN", "program": "dft", "known_error": "These runs use's own PAW data, which differ from the ground state's."}, "notes": ["Spin–orbit coupling is left out, which can move the gradients at and beside Ir. In our tests it moved some heavy elements' by next to nothing, and Bi's in Bi₂Se₃ by over half."], "caution": "Some of these results are doubtful; see the notes after them.", "structure": {"cell": {"a": 3.324, "c": 17.401}, "sites": [["Y", "2g", 0, 0, 0.1937], ["Y", "2g", 0, 0, 0.3979], ["Sc", "1a", 0, 0, 0], ["Ir", "1d", 0.5, 0.5, 0.5], ["Ir", "2h", 0.5, 0.5, 0.0888], ["Ir", "2h", 0.5, 0.5, 0.2951]], "relaxed_in": "r²SCAN", "starting_structure": "a calculated one from the Alexandria database"}, "values": {"sites": {"Ir1": {"isomer_shift_mm_per_s": 1.39, "quadrupole_splitting_mm_per_s": 1.68, "Vzz_1e21_V_per_m2": 10.9, "asymmetry": 0, "Vzz_axis": "along c"}, "Ir2": {"isomer_shift_mm_per_s": 1.15, "quadrupole_splitting_mm_per_s": 0.2, "Vzz_1e21_V_per_m2": 1.32, "asymmetry": 0, "Vzz_axis": "along c (towards a neighbouring Ir)"}, "Ir3": {"isomer_shift_mm_per_s": 1.39, "quadrupole_splitting_mm_per_s": 1.58, "Vzz_1e21_V_per_m2": 10.2, "asymmetry": 0, "Vzz_axis": "along c"}}, "mean_isomer_shift_mm_per_s": 1.3}, "ground_state": {"method": "r²SCAN", "program": "dft", "energy_above_hull_meV_per_atom": 18, "magnetic_order": "none"}, "notes_on_the_results": {"notes": ["The parameters are for atoms at rest. Velocities are for the γ ray of 73 keV. The splitting has the sign of eQVzz, for the ground level's tabulated quadrupole moment Q of +751 mb (Stone, IAEA, INDC(NDS)-0833, 2021). A site's number counts its element's sites in the structure's order.", "At Ir2, a coarser mesh of k-points changes the quadrupole splitting by 0.03 mm/s.", "By Löwdin's projections in the DFT code, Ir1's d orbitals hold 8.14 electrons, and dxy + dx²−y² − (dxz + dyz)/2 − dz² is −0.05, with z along the axis of Vzz; Ir2's d orbitals hold 8.15 electrons, and dxy + dx²−y² − (dxz + dyz)/2 − dz² is −0.05, with z along the axis of Vzz; Ir3's d orbitals hold 8.14 electrons, and dxy + dx²−y² − (dxz + dyz)/2 − dz² is −0.05, with z along the axis of Vzz. These counts move charge from anions to cations, so they compare only between sites with like neighbours, and to about 0.03 electron. A positive imbalance makes Vzz more positive, but uneven p orbitals, which aren't counted, often outweigh it.", "The isomer shift is against Ir metal, from the density at the nucleus by a straight line that is fitted to the measured shifts of 7 sites. So few sites make the known error itself unsure, and five of them are complex ions, which we calculated in salts of our own choice."]}, "run_times": {"this_property": ["r²SCAN single point with electric field gradients (10 atoms, 2,028 k-points): 2.1 min on 4 vCPUs (Intel Xeon).", "r²SCAN single point with electric field gradients on a coarser k-mesh as a check (10 atoms, 968 k-points): 62 s on 4 vCPUs (Intel Xeon).", "r²SCAN single point (10 atoms, 484 k-points): 33 s on 4 vCPUs (AMD EPYC).", "Together these used 15 vCPU-minutes."]}}